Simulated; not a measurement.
{"formula": "FeNi9Ge2", "space_group": "P4/mmm", "property": "relaxed structure and formation energy", "method": {"name": "r²SCAN", "program": "dft", "known_error": "On magnetic metals in our tests, it missed measured formation enthalpies by 0.08 eV per atom and volumes by 2% on average. Its competing phases and elements may have used any of our builds. Put on one zero, their energies agreed within 0.13 meV per atom in nine of ten, but about one magnetic run in fifty ended in another state."}, "notes": ["A learned potential took the relaxation's first steps, and DFT finished it. No distortion of lower symmetry was looked for, except any that an order of spins or orbitals brings, so the crystal may be unstable against one.", "The hull is built from a list of measured and predicted phases of these elements, in the same method. Most of those were relaxed by a learned potential and then loosely by DFT, which in a few left the potential's cell as it was.", "In our tests the cohesive energies of 22 transition metals missed by 0.4 eV per atom on average, and a compound carries its elements' errors in proportion.", "The states at the Fermi level are averaged over about 0.1 eV.", "A label such as Ni1 counts that element's sites, in the structure's order.", "The formation energy is relative to ferromagnetic bcc Fe, ferromagnetic fcc Ni and diamond Ge.", "Our list of phases has no other structure of this formula, so none was compared.", "r²SCAN puts the magnetic metals Cr, Fe and Co too low in energy beside many of their compounds, so one that has been made can seem unstable, most of all where that element is among its competing phases. In our tests, the formation energies of CoSb, Co₂P, Zr₂Co, HfCo₂, FeGe, FeSi and Cr₃Si lay about 0.1 to 0.2 eV per atom above measured ones, but those of Pt's alloys with Cr or Fe (CrPt₃, FePt, FePt₃ and Fe₃Pt) lay about as far below.", "r²SCAN can give a metal moments that are too large, or that the real one lacks, and can choose the wrong order."], "caution": "Some of these results are doubtful; see the notes after them.", "values": {"formation_energy_eV_per_atom": -0.195, "energy_above_hull_meV_per_atom": 12, "cohesive_energy_eV_per_atom": 4.72, "band_gap_eV": 0.0, "states_at_fermi_level_per_eV_per_atom": 0.44, "unenhanced_sommerfeld_coefficient_mJ_per_K2_per_mol_of_atoms": 1.04, "density_g_per_cm3": 9.18, "volume_Å3_per_atom": 10.99, "magnetic_order": "ferromagnetic", "kind_of_order_is_decided_in_this_method": false, "net_moment_μB_per_formula_unit": 6.33, "dimensions_of_bonding": 3, "is_polar": false, "nearest_neighbours_Å": {"Fe–Ni": 2.47, "Ni–Ni": 2.47, "Ni–Ge": 2.5}, "neighbours": {"Fe": "12 Ni (8 at 2.47 and 4 at 2.50 Å) [cuboctahedron]", "Ni1": "8 Ni at 2.47 Å and 4 Fe at 2.50 Å [cuboctahedron]", "Ni2": "8 Ni (4 at 2.49 and 4 at 2.50 Å) and 4 Ge at 2.50 Å [cuboctahedron]", "Ni3": "8 Ni (4 at 2.49 and 4 at 2.51 Å) and 4 Ge at 2.50 Å [cuboctahedron]", "Ni4": "2 Fe at 2.47 Å, 8 Ni (2 at 2.47, 4 at 2.50 and 2 at 2.51 Å) and 2 Ge at 2.51 Å [cuboctahedron]", "Ge": "12 Ni (8 at 2.50 and 4 at 2.51 Å) [cuboctahedron]"}, "shortest_distances_of_other_pairs_Å": {"Fe–Ge": 3.51, "Ge–Ge": 3.53, "Fe–Fe": 3.54}, "lowest_mixture_of_other_formulas": [{"formula": "Ni3Ge", "space_group": "Pm-3m", "share_of_atoms": 0.667, "formation_energy_eV_per_atom": -0.244, "structure_is_from": "the Materials Project"}, {"formula": "FeNi3", "space_group": "Pm-3m", "share_of_atoms": 0.333, "formation_energy_eV_per_atom": -0.13, "structure_is_from": "the Materials Project"}], "energy_above_that_mixture_meV_per_atom": 12}, "structure": {"cell": {"a": 3.536, "c": 10.551}, "sites": [["Fe", "1a", 0, 0, 0], ["Ni", "1c", 0.5, 0.5, 0], ["Ni", "2e", 0, 0.5, 0.5], ["Ni", "2h", 0.5, 0.5, 0.3334], ["Ni", "4i", 0, 0.5, 0.1639], ["Ge", "2g", 0, 0, 0.3328]], "relaxed_in": "r²SCAN", "before_relaxation": {"source": "a calculated one from the Alexandria database", "space_group": "P4/mmm", "cell": {"a": 3.57, "c": 10.688}, "sites": [["Fe", "1a", 0, 0, 0], ["Ni", "1c", 0.5, 0.5, 0], ["Ni", "2e", 0, 0.5, 0.5], ["Ni", "2h", 0.5, 0.5, 0.3332], ["Ni", "4i", 0, 0.5, 0.1635], ["Ge", "2g", 0, 0, 0.3317]]}}, "notes_on_the_results": {"notes": ["The relaxed crystal is itself among the listed phases, one from Alexandria.", "The magnetic order is undecided, since the lowest states are too close to rank with confidence."]}, "run_times": {"relaxation_and_ground_state": ["The learned potential PET-OMat, first guess at the structure, which DFT may not use (12 atoms): 10 s on 4 vCPUs (AMD EPYC).", "r²SCAN single point, 7 runs (12 atoms): from 11 s (324 k-points, light settings) to 24 s (324 k-points, spin-polarised, light settings) on 4 vCPUs (AMD EPYC), summing to 2.1 min.", "r²SCAN single point, 10 runs (spin-polarised): from 14 s (24 atoms, 162 k-points, light settings) to 95 s (48 atoms, 128 k-points, light settings) on 16 vCPUs (AMD EPYC), summing to 6.1 min.", "r²SCAN relaxation, 2 runs (spin-polarised): 15 s (12 atoms, 288 k-points, 5 steps) and 58 s (24 atoms, 392 k-points, 4 steps) on 16 vCPUs (AMD EPYC).", "r²SCAN single point with band energies (12 atoms, 784 k-points, bands at 164 k-points, spin-polarised): 27 s on 16 vCPUs (AMD EPYC).", "Together these used 2.2 vCPU-hours."]}}